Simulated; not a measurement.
{"formula": "Ra3ThSe7", "space_group": "Imm2", "property": "relaxed structure and formation energy", "method": {"name": "r²SCAN+rVV10", "program": "our DFT code", "known_error": "On compounds with a large volume per atom in our tests, it missed measured formation enthalpies by 0.06 eV per atom and volumes by 1.7% on average."}, "notes": ["A learned potential took the relaxation's first steps, and DFT finished it. No distortion of lower symmetry was looked for, except any that an order of spins or orbitals brings, so the crystal may be unstable against one.", "The values with spin–orbit coupling rest on a further run, with no atom moved. All the others leave it out. In our tests on ThN and ThTe, the coupling raised the formation energy by 0.01 eV per atom in our DFT code, but by 0.06 and 0.03 in VASP.", "The hull is built from a list of measured and predicted phases of these elements, in the same method. Most of those were relaxed by a learned potential and then loosely by DFT, which in a few left the potential's cell as it was.", "In our tests the cohesive energies of Th to Cm missed by up to 1 eV per atom.", "A label such as Ra1 counts that element's sites, in the structure's order.", "The formation energy is relative to bcc Ra, fcc Th and trigonal Se.", "Our list of phases has no other structure of this formula, so none was compared.", "Nearly all the compounds of Ra from which the hull is built are copies of like elements' compounds, so a missing competing phase is likelier than usual.", "The gap in r²SCAN+rVV10 is typically 20 to 30% too narrow, by our tests."], "structure": {"cell": {"a": 5.899, "b": 12.742, "c": 9.719}, "sites": [["Ra", "2a", 0, 0, 0], ["Ra", "4d", 0, 0.2593, 0.2939], ["Th", "2b", 0, 0.5, 0.9109], ["Se", "2a", 0, 0, 0.3552], ["Se", "4c", 0.2976, 0, 0.6961], ["Se", "4d", 0, 0.2697, 0.9506], ["Se", "4d", 0, 0.4062, 0.6204]], "relaxed_in": "r²SCAN+rVV10", "before_relaxation": {"source": "a guess, made by putting other elements into another crystal's structure, with its cell estimated from like compounds, by learned potentials and a fit to DFT's volumes", "space_group": "Imm2", "cell": {"a": 5.932, "b": 12.891, "c": 9.833}, "sites": [["Ra", "2a", 0, 0, 0], ["Ra", "4d", 0, 0.2564, 0.2932], ["Th", "2b", 0, 0.5, 0.9156], ["Se", "2a", 0, 0, 0.3594], ["Se", "4c", 0.2998, 0, 0.6947], ["Se", "4d", 0, 0.2728, 0.9515], ["Se", "4d", 0, 0.4073, 0.6266]]}}, "values": {"formation_energy_eV_per_atom": -1.851, "energy_above_hull_meV_per_atom": 1, "cohesive_energy_eV_per_atom": 4.6, "band_gap_eV": 1.28, "gap_is_direct": false, "least_direct_gap_eV": 1.34, "density_g_per_cm3": 6.65, "volume_Å3_per_atom": 33.21, "magnetic_order": "none", "formation_energy_with_spin_orbit_eV_per_atom": -1.849, "band_gap_with_spin_orbit_eV": 1.19, "least_direct_gap_with_spin_orbit_eV": 1.3, "dimensions_of_bonding": 3, "is_polar": true, "nearest_neighbours_Å": {"Se–Se": 2.39, "Th–Se": 2.96, "Ra–Se": 3.34}, "neighbours": {"Ra1": "9 Se at 3.39 to 3.47 Å", "Ra2": "9 Se at 3.34 to 4.00 Å", "Th": "8 Se at 2.96 to 3.07 Å", "Se1": "2 Th at 3.00 Å (159° apart) and 3 Ra (2 at 3.36 and 1 at 3.45 Å)", "Se2": "1 Se at 2.39 Å, 1 Th at 3.02 Å and 3 Ra (2 at 3.43 and 1 at 3.44 Å)", "Se3": "1 Th at 2.96 Å and 4 Ra (3 at 3.34 and 1 at 3.47 Å)", "Se4": "1 Se at 2.39 Å, 1 Th at 3.07 Å and 5 Ra (2 at 3.39, 1 at 3.68 and 2 at 4.00 Å)"}, "lowest_mixture_of_other_formulas": [{"formula": "Ra2ThSe6", "space_group": "P4_2/nmc", "share_of_atoms": 0.818, "formation_energy_eV_per_atom": -1.763, "structure_is_by_analogy": true}, {"formula": "RaSe", "space_group": "Fm-3m", "share_of_atoms": 0.182, "formation_energy_eV_per_atom": -2.251, "structure_is_by_analogy": true}], "energy_above_that_mixture_meV_per_atom": 1}, "notes_on_the_results": {"notes": ["Through its 9 Se, Ra1 shares faces with 6 Ra and 2 Th, edges with 2 Ra, and corners with 4 Ra and 4 Th. Through its 9 Se, Ra2 shares faces with 3 Ra and 3 Th, edges with 7 Ra, and corners with 3 Ra and 1 Th. Through its 8 Se, Th shares faces with 8 Ra, and corners with 6 Ra and 2 Th.", "The relaxed crystal is itself among the listed phases, one built by analogy with a form of Ba₃ThSe₇.", "Radium and thorium have no stable isotopes, so this crystal is radioactive.", "No moments survive from a start with parallel spins.", "The band gap is indirect, from the zone-boundary point k = (0, 1, 0) to the zone-boundary point k = (0.5, 0.5, 0). The least direct gap lies at a point near k = (0.5, 0, 0). Here k is in the reciprocal axes of the conventional cell."]}, "run_times": {"relaxation_and_ground_state": ["The learned potential PET-MAD, first guess at the structure, which DFT may not use (11 atoms): 18 s on 4 vCPUs (AMD EPYC).", "Our DFT code, r²SCAN+rVV10 single point, 3 runs (11 atoms): from 56 s (24 k-points) to 3.3 min (32 k-points, spin-polarised) on 4 vCPUs (Intel Xeon), summing to 6.4 min.", "Our DFT code, r²SCAN+rVV10 relaxation (11 atoms, 32 k-points, 8 steps): 1.9 min on 16 vCPUs (Intel Xeon).", "Our DFT code, r²SCAN+rVV10 single point with band energies (11 atoms, 32 k-points, bands at 57 k-points): 46 s on 16 vCPUs (Intel Xeon).", "Our DFT code, r²SCAN+rVV10 single point with band energies (11 atoms, 32 k-points, bands at 26 k-points): 98 s on 4 vCPUs (Intel Xeon).", "Our DFT code, r²SCAN+rVV10+SOC single point with band energies (11 atoms, 24 k-points, bands at 8 k-points): 81 s on 16 vCPUs (Intel Xeon).", "Together these used 97 vCPU-minutes."]}}